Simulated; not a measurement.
{"formula": "Zn2In2S5", "space_group": "R3m", "property": "relaxed structure and ground state", "method": {"name": "BEEF-vdW", "program": "VASP 6.6.1", "in_general": "The crystal is relaxed with density functional theory in VASP, a plane-wave PAW code, using BEEF-vdW, a nonlocal van der Waals functional that was trained on molecules, solids and surfaces, with spin. DFT starts from a learned potential's guess (PET-MAD or PET-OMat) where that lies near the starting structure, and from the starting structure too where the guess goes far. A few collinear magnetic orders are tried wherever a moment survives, and the relaxation keeps the starting symmetry unless such an order lowers it. All this is at 0 K, for perfectly ordered crystals, without zero-point energy, spin–orbit coupling or a Hubbard U. VASP gives the energies, forces and stresses, and our own optimiser moves the atoms and the cell, with the stress corrected for the finite cutoff."}, "values": {"volume_Å3_per_atom": 23.2, "density_g_per_cm3": 4.14, "formation_energy_eV_per_atom": -0.622, "band_gap_eV": 0.0, "magnetic_order": "none"}, "structure": {"cell": {"a": 3.936, "c": 46.68}, "sites": [["Zn", "3a", 0, 0, 0], ["Zn", "3a", 0, 0, 0.17], ["In", "3a", 0, 0, 0.4066], ["In", "3a", 0, 0, 0.586], ["S", "3a", 0, 0, 0.0955], ["S", "3a", 0, 0, 0.2249], ["S", "3a", 0, 0, 0.3525], ["S", "3a", 0, 0, 0.49], ["S", "3a", 0, 0, 0.9517]], "relaxed_in": "BEEF-vdW", "starting_structure": "a calculated one from the Materials Project", "before_relaxation": {"space_group": "R3m", "cell": {"a": 3.922, "c": 46.897}, "sites": [["Zn", "3a", 0, 0, 0], ["Zn", "3a", 0, 0, 0.1711], ["In", "3a", 0, 0, 0.4051], ["In", "3a", 0, 0, 0.5868], ["S", "3a", 0, 0, 0.094], ["S", "3a", 0, 0, 0.2259], ["S", "3a", 0, 0, 0.3517], ["S", "3a", 0, 0, 0.4911], ["S", "3a", 0, 0, 0.9521]]}}, "notes_on_the_results": {"notes": ["Relaxed Zn₂In₂S₅: space group R3m, 9 atoms in the primitive cell, 23.20 Å³ per atom, 4.14 g/cm³", "Neighbours: Zn1 and Zn2 have 4 S at 2.26 to 2.56 Å [ZnS₄ tetrahedron, angles 105 to 113°]. In1 has 4 S (3 at 2.50 and 1 at 2.52 Å) [InS₄ tetrahedron, angles 104 to 115°]. In2 has 6 S (3 at 2.62 and 3 at 2.73 Å) [InS₆ octahedron, angles 85 to 98°]. S1 has 3 In at 2.50 Å. S2 has 1 Zn at 2.56 Å and 3 In at 2.62 Å. S3 has 3 Zn at 2.44 Å and 1 In at 2.52 Å. S4 has 3 Zn at 2.36 Å. S5 has 1 Zn at 2.26 Å and 3 In at 2.73 Å. The shortest Zn–Zn distance is 3.94 Å and In–In 3.94 Å.", "The strongest bonds, judged by their lengths, form layers, and the shortest contact between those is Zn–S at 3.48 Å.", "Formation energy: −0.622 eV per atom, from hcp Zn (space group P6_3/mmc), tetragonal In (space group I4/mmm) and orthorhombic S₈ (space group Fddd).", "Magnetism: no moments. No lower state came from starting with parallel spins.", "Band gap (BEEF-vdW): none, or under 0.05 eV, as the valence and conduction bands touch or nearly do. The density of states at the Fermi level, averaged over about 0.1 eV, is under 0.02 per eV per atom."]}, "run_times": {"this_calculation": ["VASP, BEEF-vdW single point, 3 runs (9 atoms, light settings): from 34 s (128 k-points) to 77 s (128 k-points, spin-polarised) on 16 vCPUs, summing to 2.6 min.", "The learned potential PET-OMat, finite-difference Hessian to precondition DFT's relaxation, 2 runs (9 atoms): 9 to 13 s each on 4 vCPUs (AMD EPYC).", "VASP, BEEF-vdW relaxation, 2 runs (9 atoms): 4.3 min (121 k-points, 4 steps) and 5.4 min (200 k-points, 3 steps) on 16 vCPUs.", "VASP, BEEF-vdW single point with band energies (9 atoms, 200 k-points, bands at 320 k-points): 9.7 min on 16 vCPUs (Intel Xeon).", "Together these used 5.9 vCPU-hours."]}}